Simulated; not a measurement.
{"subject": "Segregation of S in place of Si to the coincidence interface of tetragonal MoSi2(110) with N-terminated wurtzite AlN(000-1)", "series": ["Guests in place of Si at the coincidence interface of tetragonal MoSi2(110) with N-terminated wurtzite AlN(000-1), in which the guest changes", "S in place of Si at the interfaces of MoSi2 (C11b), in which the other material or the faces that meet changes"], "method": "Plane-wave PAW r²SCAN, at a cutoff of 510 eV, with no spin–orbit coupling, zero-point energy or entropy. The periodic cell has 153 sites and one guest for every 0.71 nm² of the interface, 9.0 Å from its images. Its size is fixed, and its second interface, whose atoms are held, is 15.7 Å away across the MoSi2. The learned potential PET-MAD proposed forms at the interface from 84 starts. r²SCAN relaxed 10 of those forms, mostly the likeliest to be lowest. The perfect crystal, in a cell of 81 sites, was searched likewise. Throughout, the perfect crystal included, the guest replaces one Si atom. It may prefer another sort of site, which isn't compared here. A guest beside a vacancy wasn't tried, and a large one may lie lower there. Nor was it tried on the sites of the AlN or inside that, where it may lie lower. Relaxations ran to 0.015 eV/Å, looser than the program's default, on 6 k-points with a Gaussian smearing of 0.25 eV. Each energy is a single point on 30 k-points, at a smearing of 0.15 eV, with a search for lower electronic states, extrapolated to no smearing. In those the program solves a few k-points and interpolates to the rest, which isn't its default, and the search's trials take a coarser mesh. The other cells' meshes are about as dense. The other methods are such single points on r²SCAN's lowest structures, scaled to their own volume of MoSi2: PBEsol (480 eV, lengths × 0.9978) and RPBE (480 eV, lengths × 1.0101). Neighbours are an element's atoms up to 1.25 times as far as its nearest. A segregation energy is a form's energy less that of the guest's lowest form in the perfect crystal, so a negative one means that the interface binds it. The perfect crystal's lowest form was also relaxed in r²SCAN in a cell of 432 sites. That changes its lowest energy by -0.15 eV in r²SCAN, -0.11 eV in PBEsol and -0.08 eV in RPBE, and the segregation energies count from there. Whether the guest would dissolve or precipitate isn't tested.", "known_errors": "In our tests on 6 cases at interfaces, twice the area moved the lowest segregation energy by 0.04 eV on average (8% of the mean size, and at most 0.11 eV), and the change in the work of separation by 0.07 eV on average (8% of the mean size, and at most 0.18 eV). Harder searches on other potentials found a form over 0.05 eV lower, in the bulk or at the interface, in none of 20 random cases, and on the faces in 4 of 20. None of those tests had a compound wire or SiO2. In MoSi2 and WSi2 a defect's energy can converge slowly with the cell's size. So a weak binding's sign may differ at a lower coverage. ", "lab_check": "Too few measurements could be compared to pass or fail our segregation energies at interfaces. Against the only one, a loosely measured enthalpy at Al's interface with Al₂O₃, r²SCAN bound the guest too weakly, by 57% of the measured size.", "clean_interface": {"method": "r²SCAN", "surface_cells_of_wire_and_partner": [4, 9], "angle_between_their_shortest_lattice_vectors_deg": 0.1, "wire_strain_percent": 0, "partner_principal_strains_percent": [-2.8, -3.1], "wire_thickness_A": 15.7, "partner_thickness_A": 10.5, "wire_atoms_in_a_full_layer": 12, "wire_atoms_added_at_the_interface": 9, "wires_outer_layers": [{"atoms": 9, "spacing_from_the_partners_first_layer_A": 1.87}], "pairs_across_the_interface": {"Mo-Al": {"shortest_A": 3.15, "within_3.3_A": {"pairs_per_nm2": 9.9, "mean_A": 3.2}}, "Mo-N": {"shortest_A": 2.15, "within_2.7_A": {"pairs_per_nm2": 4.2, "mean_A": 2.19}}, "Si-Al": {"shortest_A": 2.7, "within_2.78_A": {"pairs_per_nm2": 2.8, "mean_A": 2.71}}, "Si-N": {"shortest_A": 1.78, "within_2.18_A": {"pairs_per_nm2": 8.5, "mean_A": 1.81}}}, "work_of_separation_J_m2": 4.96, "parted_face": "The faces keep the interface's own arrangement or number of atoms, so they aren't both perfect.", "work_of_adhesion_against_a_perfect_face_J_m2": 3.94, "work_of_parting_one_layer_within_the_wire_J_m2": 3.26, "found_by": "learned potentials' searches over translations and the number of the wire's formula units, with the lowest forms relaxed in r²SCAN. The orientation and termination were chosen, and the interface was kept sharp."}, "in_the_perfect_crystal": [{"form": "in place of Si", "r²SCAN": {"site_without_the_guest": {"neighbours": "9 Si at a mean 2.88 Å and 5 Mo at a mean 2.60 Å", "Voronoi_volume_A3": 13.4}, "guest_to_neighbours_A": {"Mo": [2.54, 2.54, 2.54, 2.54, 2.64], "Si": [2.62, 2.72, 2.72, 2.72, 2.72, 3.22, 3.22, 3.22, 3.22]}, "guest_Voronoi_volume_A3": 13.6, "largest_move_of_the_host_A": 0.09, "guest_Bader_charge_e": -0.89}}], "at_the_interface": [{"form": "in place of Si, 3.0 Å from the plane", "such_places_per_nm2": 1.41, "r²SCAN": {"site_without_the_guest": {"neighbours": "5 Si at a mean 2.59 Å and 4 Mo at a mean 2.65 Å", "Voronoi_volume_A3": 14.9}, "guest_off_that_site_A": 0.44, "guest_to_neighbours_A": {"Si": [2.23, 2.68, 2.75, 2.77], "Mo": [2.53, 2.6, 2.69]}, "guest_Voronoi_volume_A3": 16.6, "largest_move_of_the_host_A": 0.24, "guest_Bader_charge_e": -1.1, "segregation_energy_eV": -1.28}}, {"form": "in place of Si, 0.9 Å from the plane", "such_places_per_nm2": 1.41, "r²SCAN": {"site_without_the_guest": {"neighbours": "1 N at a mean 1.81 Å and 3 Si at a mean 2.68 Å", "Voronoi_volume_A3": 15.4}, "guest_to_neighbours_A": {"N": [1.77]}, "guest_Voronoi_volume_A3": 16.7, "largest_move_of_the_host_A": 0.25, "guest_Bader_charge_e": -0.2, "segregation_energy_eV": -1.28}}, {"form": "in place of Si, 0.9 Å from the plane (the roomiest site)", "such_places_per_nm2": 1.41, "r²SCAN": {"site_without_the_guest": {"neighbours": "1 N at a mean 1.81 Å and 3 Si at a mean 2.68 Å", "Voronoi_volume_A3": 15.5}, "guest_to_neighbours_A": {"N": [1.78]}, "guest_Voronoi_volume_A3": 16.7, "largest_move_of_the_host_A": 0.27, "guest_Bader_charge_e": -0.21, "segregation_energy_eV": -1.27}}, {"form": "in place of Si, 0.8 Å from the plane", "such_places_per_nm2": 1.41, "r²SCAN": {"site_without_the_guest": {"neighbours": "1 N at a mean 1.83 Å", "Voronoi_volume_A3": 15.5}, "guest_off_that_site_A": 0.33, "guest_to_neighbours_A": {"Mo": [2.38, 2.43, 2.45], "N": [2.43], "Si": [2.62, 2.89, 3.21], "Al": [3.1, 3.15, 3.73, 3.74]}, "guest_Voronoi_volume_A3": 17.0, "largest_move_of_the_host_A": 0.28, "guest_Bader_charge_e": -0.69, "segregation_energy_eV": -1.2}}, {"form": "in place of Si, 0.9 Å from the plane", "such_places_per_nm2": 1.41, "r²SCAN": {"site_without_the_guest": {"neighbours": "1 N at a mean 1.83 Å", "Voronoi_volume_A3": 15.3}, "guest_off_that_site_A": 0.33, "guest_to_neighbours_A": {"Mo": [2.4, 2.43, 2.45], "N": [2.41], "Si": [2.61, 2.88, 3.24], "Al": [2.88, 3.5, 3.56]}, "guest_Voronoi_volume_A3": 16.9, "largest_move_of_the_host_A": 0.32, "guest_Bader_charge_e": -0.71, "segregation_energy_eV": -1.17}}, {"form": "in place of Si, 3.0 Å from the plane", "such_places_per_nm2": 1.41, "r²SCAN": {"site_without_the_guest": {"neighbours": "5 Si at a mean 2.59 Å and 4 Mo at a mean 2.64 Å", "Voronoi_volume_A3": 14.8}, "guest_off_that_site_A": 0.42, "guest_to_neighbours_A": {"Si": [2.22, 2.69, 2.74, 2.75], "Mo": [2.51, 2.6, 2.68]}, "guest_Voronoi_volume_A3": 16.3, "largest_move_of_the_host_A": 0.22, "guest_Bader_charge_e": -1.11, "segregation_energy_eV": -1.16}}, {"form": "in place of Si, 3.3 Å from the plane (the tightest site)", "such_places_per_nm2": 1.41, "r²SCAN": {"site_without_the_guest": {"neighbours": "5 Mo at a mean 2.56 Å and 6 Si at a mean 2.72 Å", "Voronoi_volume_A3": 13.2}, "guest_to_neighbours_A": {"Mo": [2.35, 2.43, 2.45, 2.47, 2.93], "Si": [2.58, 2.58, 2.75, 2.86, 2.87, 2.99]}, "guest_Voronoi_volume_A3": 13.3, "largest_move_of_the_host_A": 0.35, "guest_Bader_charge_e": -0.94, "segregation_energy_eV": -1.03}}], "lowest_form": {"segregation_energy_eV": {"r²SCAN": -1.28, "PBEsol": -1.05, "RPBE": -1.19}, "agreement": "The methods agree on the sign. In r²SCAN, PBEsol and RPBE the interface binds the guest. They span 0.23 eV, or 18% of the largest."}, "cohesion": {"method": "The cell is parted between its two materials by 13 Å of vacuum, with a dipole correction, and relaxed. The change in the work of separation is the guest's energy on the faces less that in its lowest form at the interface (Rice and Wang's measure), so a positive one strengthens it and a negative one embrittles it. This is ideal brittle parting, with no plasticity, and it matters only as far as the guest gathers there. r²SCAN relaxed 5 of the potential's forms on the faces. The two materials stay joined at the cell's second interface.", "lab_check": "This sort missed its lab check, of the sign of a guest's effect on adhesion. With the guest in the lowest form that counted on either face, r²SCAN (in some cases r²SCAN+rVV10) had the right sign in 12 of 13 cases where it lowers a measured adhesion, and in 6 of 11 where it raises one (3 of 11 before we found values on oxides' faces unsound, and stopped counting them). With the guest kept on the wire's face those were 9 of 13 and 9 of 11. Most of the measurements are loose, and a bare face can be far more reactive than a real one.", "doubts": ["Some of these results are doubtful; see the notes after them."], "with_the_guest_on_the_face_of_the_wire": {"form": "0.9 Å beyond the outermost plane of the face of MoSi2, with one Si site left empty 1.8 Å away", "r²SCAN": {"site_without_the_guest": {"neighbours": "2 Si at a mean 2.46 Å and 4 Mo at a mean 2.82 Å"}, "guest_off_that_site_A": 1.84, "guest_to_neighbours_A": {"Mo": [2.33, 2.34]}, "largest_move_of_the_host_A": 0.24, "guest_Bader_charge_e": -0.72, "change_in_work_function_eV": 0.33, "segregation_energy_eV": -3.59}, "change_in_work_of_separation_eV_per_guest": {"r²SCAN": -2.31, "PBEsol": -2.02, "RPBE": -2.3}, "at_this_coverage": {"r²SCAN": {"J_m2": -0.52, "percent_of_the_clean_work": -10.5}}, "agreement": "The methods agree on the sign. In r²SCAN, PBEsol and RPBE it lowers the work of this parting, which may not be the easiest. They span 0.29 eV, or 13% of the largest."}, "with_the_guest_on_the_face_of_the_other_material": "No form there counted, so there's no value, though that parting may be the easier one.", "notes_on_the_results": {"doubts": ["In r²SCAN, PBEsol and RPBE, on the faces, the cell without the guest is magnetic, and the guest can change its moments.", "The clean MoSi2 parts more easily within itself, so this isn't where the joint would break, and its own atoms may also gain by staying on the other face.", "So its faces are metastable, and the value of a guest that disturbs them is unsure by up to about 1.1 eV."]}}, "structure": {"about": "The lowest form at the interface, relaxed in r²SCAN, in Å, from the guest outwards. The interface is normal to z.", "cell": [[9.035, 0.0, 0.0], [4.496, 7.837, 0.0], [1.153, 0.649, 26.192]], "atoms": "S 0.00 0.00 0.00; Si 1.00 -0.78 1.84; Mo -2.15 1.23 -0.51; Mo -0.10 -2.50 -0.72; Si 2.23 -1.31 -0.69; Mo 2.21 1.39 -0.64; Si -2.32 -1.34 -0.61; Si 0.02 2.72 -0.56; Si 1.09 0.70 -2.90; Mo -1.21 -0.61 -2.94; Si -1.63 2.52 1.67; Si -3.08 -0.40 1.62; Si 2.47 1.75 1.78; N 0.42 -0.53 3.49; Si 1.06 -1.87 -2.90; Si -1.15 1.95 -2.85; Mo 3.42 -0.56 1.49; Mo 1.93 -3.01 1.40; Si -0.52 -3.56 1.68; N -1.12 2.08 3.36; Al -1.10 0.35 4.03; N -2.57 -0.55 3.37; N 1.92 2.06 3.45; Mo 3.35 -0.59 -2.88; Si -1.18 -3.20 -2.89; Si -2.27 3.82 -0.78; Si -2.34 -3.83 -0.50; Si -3.40 0.70 -2.90; Mo 1.08 3.31 -2.90; Si 4.53 0.08 -0.68; Al 1.95 0.32 4.17; Al 0.42 -2.31 4.14; N -1.06 -3.18 3.39; Si 3.31 2.00 -2.90; Si -3.44 -1.91 -2.89; Al 0.40 2.92 4.04; N 3.45 -0.56 3.66; Si -0.05 0.05 -5.16; N 1.92 -3.16 3.61; Si 4.34 2.83 -0.78; Al -2.57 -2.30 4.01; Mo -4.59 -2.60 -0.68; Mo 4.91 1.91 1.38; Si -4.63 -2.87 1.73; Al -2.63 2.95 4.15; Mo -0.03 -2.57 -5.15; Si 2.23 -1.24 -5.16; Si -2.28 -1.24 -5.14; Mo 2.22 1.35 -5.15; Si -0.03 2.68 -5.14; Mo -2.30 1.38 -5.14; Al -4.09 0.32 4.14; N -1.10 0.32 5.93; Al 3.45 2.93 4.13; N -4.09 -3.17 3.40; N 1.90 0.32 6.03; N 4.94 2.05 3.59; N 0.40 -2.29 6.01; N 0.40 2.92 5.93; Al 0.39 -0.55 6.66; Si -2.30 -3.87 -5.15; N -2.59 -2.31 5.91; Si -4.57 0.05 -5.16; Al -1.10 2.05 6.64; Al -2.59 -0.57 6.61; Mo 5.60 3.30 -2.89; Si -5.67 -3.22 -2.92; N -2.60 2.93 6.03; Al 1.89 2.06 6.65; N -4.10 0.30 6.02; Mo -4.55 -2.55 -5.15; Si 4.48 2.67 -5.17; Al -5.62 -2.30 4.17; Al -1.10 -3.16 6.64; N 3.40 2.93 6.00; Al 3.42 -0.57 6.64; Mo -1.16 -0.59 -7.39; Si 1.11 0.72 -7.42; Al 1.91 -3.17 6.67; Si 1.09 -1.90 -7.43; Si -1.17 2.02 -7.40; Mo 3.36 -0.59 -7.41; Si -1.14 -3.20 -7.43; Si -3.41 0.72 -7.41; Mo 1.09 3.33 -7.41; Si 3.34 2.02 -7.43; Si -3.42 -1.91 -7.42; Al -4.09 -3.18 6.63; Al 4.92 2.05 6.63; N -5.60 -2.32 6.04; N 0.39 -0.57 8.55; N -1.11 2.04 8.52; N -2.60 -0.58 8.48; N 1.88 2.05 8.52; N -1.10 -3.18 8.51; N 3.39 -0.58 8.52; Al -1.12 0.30 9.18; N 1.90 -3.18 8.56; Si -6.81 -3.87 -5.17; Al 1.90 0.30 9.19; Al 0.39 -2.31 9.22; Al 0.38 2.91 9.19; Si -0.03 0.06 -9.68; Al -2.61 -2.31 9.14; Mo 5.61 3.33 -7.40; Si -5.65 -3.19 -7.42; Mo -2.29 1.37 -9.61; Mo -0.01 -2.54 -9.65; N -4.11 -3.20 8.51; Si -2.27 -1.24 -9.68; N 4.91 2.05 8.50; Mo 2.23 1.37 -9.67; Si -0.02 2.69 -9.68; Al 3.42 -2.31 9.18; Si 2.26 -1.23 -9.74; Al 3.40 2.91 9.14; Al 4.91 0.30 9.09; Si -4.56 0.06 -9.68; Si -2.29 -3.86 -9.71; Mo -4.53 -2.54 -9.67; Si 4.49 2.69 -9.68; N -1.15 0.30 11.07; N 1.89 0.31 11.08; N 0.37 -2.33 11.12; N 0.36 2.90 11.09; N -2.62 -2.30 11.00; Al 6.41 2.90 9.17; Al 0.38 -0.56 11.78; N 3.42 -2.33 11.07; N 3.40 2.89 11.00; Mo -1.15 -0.57 -11.80; Al -2.68 -0.58 11.67; N 4.90 0.29 10.95; Si 1.11 0.72 -11.94; Al -1.14 2.03 11.78; Al 1.90 2.07 11.74; Si -1.20 2.01 -11.85; Si 1.07 -1.91 -12.01; Al 3.42 -0.56 11.71; Al -1.17 -3.23 11.73; Si -3.38 0.74 -11.84; Al 1.91 -3.21 11.77; Si -1.13 -3.19 -11.95; Mo 1.09 3.33 -11.91; Mo 3.38 -0.57 -11.95; Si -6.80 -3.85 -9.68; Si -3.38 -1.89 -11.96; Si 3.37 2.05 -11.96; Al 4.87 1.99 11.66; Al -4.08 -3.19 11.74; N 6.39 2.87 11.06; Mo 5.63 3.33 -11.81; Si -5.66 -3.18 -11.94"}, "run_times": ["relaxations with the learned potential PET-MAD, which propose the guest's sites, 3 runs (81 to 153 atoms): 40 to 462 s each on 16 vCPUs (AMD EPYC, Intel Xeon).", "r²SCAN relaxation, 16 runs (81 to 153 atoms): 43 to 1,953 s each on 8 vCPUs (AMD EPYC, Intel Xeon).", "r²SCAN single point, with a search for lower electronic states, in the DFT code, 4 runs (81 atoms): 231 to 467 s each on 8 vCPUs (AMD EPYC).", "PBEsol stresses of the perfect crystal, for its lattice, in the DFT code (3 atoms): 20 s on 16 vCPUs (AMD EPYC).", "PBEsol single point, with a search for lower electronic states, in the DFT code, 4 runs (81 atoms): 78 to 196 s each on 8 vCPUs (AMD EPYC).", "RPBE stresses of the perfect crystal, for its lattice, in the DFT code (3 atoms): 19 s on 16 vCPUs (AMD EPYC).", "RPBE single point, with a search for lower electronic states, in the DFT code, 4 runs (81 atoms): 99 to 208 s each on 8 vCPUs (AMD EPYC).", "r²SCAN single point, with a search for lower electronic states, in the DFT code, 2 runs (153 atoms): 41 to 153 s each on one H200.", "r²SCAN single point, with a search for lower electronic states, in the DFT code, 12 runs (153 to 432 atoms): 41 to 272 s each on one H100.", "PBEsol single point, with a search for lower electronic states, in the DFT code, 5 runs (153 to 432 atoms): 21 to 59 s each on one H100.", "PBEsol single point, with a search for lower electronic states, in the DFT code, 2 runs (153 atoms): 19 to 56 s each on one H200.", "RPBE single point, with a search for lower electronic states, in the DFT code, 5 runs (153 to 432 atoms): 19 to 51 s each on one H100.", "RPBE single point, with a search for lower electronic states, in the DFT code, 2 runs (153 atoms): 20 to 67 s each on one H200.", "r²SCAN relaxation (153 atoms): 31 s on one H200.", "r²SCAN relaxation, 8 runs (153 to 432 atoms): 24 to 52 s each on one H100.", "rev-vdW-DF2 stresses of the perfect crystal, for its lattice, in the DFT code (3 atoms): 36 s on 16 vCPUs (Intel Xeon).", "rev-vdW-DF2 single point, with a search for lower electronic states, in the DFT code, 2 runs (81 atoms): 99 to 112 s each on 8 vCPUs (AMD EPYC).", "rev-vdW-DF2 single point, with a search for lower electronic states, in the DFT code, 2 runs (432 atoms): 23 to 34 s each on one H100."]}